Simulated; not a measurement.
{"formula": "LaNi2", "space_group": "P6/mmm", "property": "electric field gradients and quadrupole couplings", "method": {"name": "r²SCAN", "program": "our DFT code", "known_error": "In our tests on 74 crystals, none a known magnet or with a U, 83 quadrupole couplings lay typically 10% from the measured ones, but small ones can be far off, and in four salts with nearly degenerate d orbitals Fe's Mössbauer splittings were mostly 1.6 to 3 times too large."}, "notes": ["The gradients are for atoms at rest. Vzz is the tensor's principal value of largest size. A coupling is the size of eQVzz/h, for the isotope's tabulated quadrupole moment Q (Stone, IAEA, INDC(NDS)-0833, 2021).", "The gradient at Ni is less sure than the known error says. In our repeats of gradients over 0.3 × 10²¹ V/m² that passed our other checks, our DFT code's and VASP's sizes differed by over a quarter at 17 of 48 sites of Ni and 12 of 44 of Ir, against 4% of all others.", "The gradients are those of the magnetic state, whose order, uneven filling of the orbitals or slight distortion can give a site a gradient or an asymmetry that the structure's symmetry forbids. Where it makes a site's atoms differ, the largest is given. An NQR line leaves out the hyperfine field of that order, which would split it."], "caution": "Some of these results are doubtful; see the notes after them.", "values": {"sites": {"La": {"Vzz_1e21_V_per_m2": -8.11, "asymmetry": 0.0, "Vzz_axis": "along c", "isotope": "139La", "quadrupole_coupling_size_MHz": 40.4, "highest_NQR_line_MHz": 8.66}, "Ni": {"Vzz_1e21_V_per_m2": -1.2, "asymmetry": 0.0, "isotope": "61Ni", "quadrupole_coupling_size_MHz": 4.7, "highest_NQR_line_MHz": 2.35}}}, "structure": {"cell": {"a": 4.043, "c": 4.057}, "sites": [["La", "1a", 0, 0, 0], ["Ni", "2d", "1/3", "2/3", 0.5]], "relaxed_in": "r²SCAN", "starting_structure": "a calculated one from the Alexandria database"}, "ground_state": {"method": "r²SCAN", "program": "our DFT code", "energy_above_hull_meV_per_atom": 13, "magnetic_order": "antiferromagnetic"}, "notes_on_the_results": {"notes": ["At Ni, a coarser mesh of k-points may change the gradient by up to a quarter, or by 0.04 × 10²¹ V/m² where it is small.", "The remaining notes are on the crystal's structure and ground state.", "DFT often gives a metal weak moments that the real one lacks, so this one's may not be real."]}, "run_times": {"this_property": ["Our DFT code, r²SCAN single point with electric field gradients, 2 runs (6 atoms, spin-polarised): 17 s (2,048 k-points) and 29 s (4,000 k-points) on 16 vCPUs."]}}